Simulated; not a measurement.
{"formula": "Ag2HgGeF8", "space_group": "P2/m", "property": "electric field gradients and quadrupole couplings", "method": {"name": "r²SCAN", "program": "dft", "known_error": "These runs use's own PAW data, which differ from the ground state's."}, "notes": ["The gradients are for atoms at rest. Vzz is the tensor's principal value of largest size. A coupling is the size of eQVzz/h, for the isotope's tabulated quadrupole moment Q (Stone, IAEA, INDC(NDS)-0833, 2021). A site's number counts its element's sites in the structure's order.", "Spin–orbit coupling is left out, which can move the gradients at and beside Hg. In our tests it moved some heavy elements' by next to nothing, and Bi's in Bi₂Se₃ by over half.", "We haven't compared a gradient at Hg with measurement, so the known error doesn't cover it.", "The remaining notes are on the crystal's structure and ground state.", "r²SCAN puts Cu's and Ag's filled d levels too high, so such a compound's gap is typically 1 to 2 eV too narrow, and can close."], "caution": "Some of these results are doubtful; see the notes after them.", "structure": {"cell": {"a": 4.99, "b": 7.224, "c": 5.108, "beta": 92.44}, "sites": [["Ag", "2i", 0, 0.2663, 0], ["Hg", "1g", 0.5, 0, 0.5], ["Ge", "1h", 0.5, 0.5, 0.5], ["F", "2m", 0.1872, 0, 0.234], ["F", "2n", 0.1982, 0.5, 0.2952], ["F", "4o", 0.3641, 0.3197, 0.7026]], "relaxed_in": "r²SCAN", "starting_structure": "a calculated one from the Alexandria database"}, "values": {"sites": {"Ag": {"Vzz_1e21_V_per_m2": 1.08, "asymmetry": 0.71}, "Hg": {"Vzz_1e21_V_per_m2": -42.8, "asymmetry": 0.67, "Vzz_axis": "towards a neighbouring F", "isotope": "201Hg", "quadrupole_coupling_size_MHz": 400, "highest_NQR_line_MHz": 215}, "Ge": {"Vzz_1e21_V_per_m2": -1.51, "asymmetry": 0.89, "isotope": "73Ge", "quadrupole_coupling_size_MHz": 7.14, "highest_NQR_line_MHz": 1.11}, "F1": {"Vzz_1e21_V_per_m2": 16.2, "asymmetry": 0.26}, "F2": {"Vzz_1e21_V_per_m2": 14.4, "asymmetry": 0.26}, "F3": {"Vzz_1e21_V_per_m2": 13.5, "asymmetry": 0.3}}}, "ground_state": {"method": "r²SCAN", "program": "dft", "energy_above_hull_meV_per_atom": 25, "magnetic_order": "none"}, "notes_on_the_results": {"notes": ["Where the asymmetry is near 1, Vzz's sign and axis say little."]}, "run_times": {"this_property": ["r²SCAN single point with electric field gradients (12 atoms, 216 k-points): 54 s on 4 vCPUs (Intel Xeon)."]}}